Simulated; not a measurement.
{"reaction": "ZnMe(OiPr) → ZnMe + OiPr", "what": "Loss of OiPr from isopropoxo(methyl)zinc as a radical, in the gas", "ligands": {"Me": "methyl", "OiPr": "isopropoxo"}, "about": "Each species is calculated as one uncharged molecule in vacuum, in its lowest form found, whatever its form in a real solid, liquid or vapour. Molecules are chosen to fill series, and some have never been made.", "series": ["Loss of OiPr from MMe(OiPr) as a radical, in the gas", "Loss of X from ZnMeX as a radical, in the gas", "Loss of OiPr from Zn(OiPr)Z as a radical, in the gas"], "method": {"program": "The DFT code, in Gaussian basis sets, with all electrons and scalar relativity (X2C).", "structures": "Shapes, conformers and spins were searched with the learned potential OrbMol-v2. The lowest few of each spin were then relaxed in PBE0-D3(BJ), which also gave the harmonic vibrations. That used x2c-TZVPPall on C and H, and the energies' basis on other atoms.", "energies": "Single points on those structures, each with a search for lower electronic states, in x2c-TZVPPall (quadruple zeta from K on) with added diffuse functions, and with no counterpoise correction. Open shells are unrestricted, and so is a singlet where that lowers it. Each species has the spin that is lowest in ωB97M-V, which is the main method. ωB97M(2) is a double hybrid.", "CCSD(T)": "On restricted Hartree–Fock orbitals, in x2c-TZVPPall, plus MP2's change on going to x2c-QZVPPall with added diffuse functions. Hf to Hg instead have cc-pwCVTZ-PP and cc-pwCVQZ-PP, with core potentials. The valence is correlated, with any shells just under it, and the rest is frozen. It isn't extrapolated to a complete basis.", "thermal_terms": "An ideal gas at 1 bar, of rigid rotors with PBE0-D3(BJ)'s unscaled harmonic vibrations. The entropy of modes under about 100 cm⁻¹ is damped by Grimme's formula. Only one conformer counts, so entropies and free energies of floppy molecules are rough. All the methods share these terms, and the spin–orbit shift.", "charges_and_bond_orders": "Intrinsic charges and spin populations come from the DFT code's own form of intrinsic atomic orbitals, and bond orders are Wiberg–Mayer indices in similar orbitals.", "spin_orbit_coupling": "Only degenerate radicals' first-order lowering is counted, from their PBE0 orbitals, or for a free atom from the DFT code's built-in PBE atom."}, "check_against_measurements": "This reaction counts as unchecked, as the check had too few cases like it. On 36 measured main-group bond enthalpies (nearly all to H, halogens or alkyls, and none of them to Ga or In), ωB97M-V is off by a mean of 10 kJ/mol (3.1%), and passes the marks that were set beforehand.", "check_of_the_search": "Of 139 random reactions that were searched again, with 2.5 times the effort and other random starts, 0 of 263 species and 2 of 32 saddles came out over 4 kJ/mol lower. The largest fall in a barrier was 41 kJ/mol (13%). The reaction enthalpies moved by a mean of 0.1 kJ/mol (0.04%). That leaves out 1 whose repeat hadn't ended.", "products_less_reactants": {"enthalpy_at_298_K_kJ_per_mol": {"ωB97M-V": 369.2, "PBE0-D3(BJ)": 352.1, "r²SCAN-D4": 354.5, "ωB97M(2)": 381.3, "CCSD(T)": 393.5}, "agreement": "The 5 values agree on its sign. They span 41 kJ/mol, or 11% of ωB97M-V's.", "its_parts_kJ_per_mol": {"ωB97M-V electronic energy": 380.6, "spin–orbit shift": 0.0, "PBE0-D3(BJ) zero-point energy": -12.0, "heating to 298 K": 0.6}, "PBE0-D3(BJ)_entropy_at_298_K_J_per_mol_K": 158, "ωB97M-V_Gibbs_energy_at_1_bar_kJ_per_mol": {"298 K": 322, "500 K": 287, "700 K": 253}, "D3(BJ)_dispersion's_part_of_PBE0's_value_kJ_per_mol": 7.6}, "the_broken_bond_in_PBE0-D3(BJ)": {"ligand": "OiPr", "distances_Å": {"Zn–O": 1.77}, "bond_order": 0.41, "relaxed_force_constant_N_per_m": 332, "ligand's_intrinsic_charge_e": -0.75, "ligand's_Bader_charge_e": -0.64, "electronic_energy_to_part_the_unrelaxed_fragments_kJ_per_mol": 372, "their_relaxation_afterwards_kJ_per_mol": {"the rest": -5, "the ligand": -4}}, "ceilings_on_the_rate": {"method": "A rough ceiling, as no path was searched: the equilibrium constant, times the rate at which the two products would rejoin if every collision of hard spheres 5 Å across did so, and at most kT/h. A barrier to rejoining, a change of spin or the need to line up makes the real rate lower, perhaps by powers of ten. It's the forward rate alone, in the high-pressure limit, so a small molecule at a reactor's pressure can be far slower, and a surface far faster. The rates aren't checked against measurements, and an error of 10 kJ/mol changes one 8-fold at 300 °C. The methods share their entropies, whose error can be tenfold too, and isn't in the spread.", "200 °C": {"log10_of_the_rate_per_s": {"ωB97M-V": -22.4, "PBE0-D3(BJ)": -20.5, "r²SCAN-D4": -20.8, "ωB97M(2)": -23.8, "CCSD(T)": -25.1}, "spread_across_methods_in_powers_of_ten": 4.6, "in_ωB97M-V": {"set_by": "the products' parting", "ΔH_kJ_per_mol": 368, "log10_of_the_prefactor_of_exp(−ΔH/RT)_per_s": 18.2}}, "300 °C": {"log10_of_the_rate_per_s": {"ωB97M-V": -15.3, "PBE0-D3(BJ)": -13.7, "r²SCAN-D4": -13.9, "ωB97M(2)": -16.4, "CCSD(T)": -17.5}, "spread_across_methods_in_powers_of_ten": 3.8, "in_ωB97M-V": {"set_by": "the products' parting", "ΔH_kJ_per_mol": 367, "log10_of_the_prefactor_of_exp(−ΔH/RT)_per_s": 18.2}}, "400 °C": {"log10_of_the_rate_per_s": {"ωB97M-V": -10.2, "PBE0-D3(BJ)": -8.9, "r²SCAN-D4": -9.1, "ωB97M(2)": -11.2, "CCSD(T)": -12.1}, "spread_across_methods_in_powers_of_ten": 3.2, "in_ωB97M-V": {"set_by": "the products' parting", "ΔH_kJ_per_mol": 366, "log10_of_the_prefactor_of_exp(−ΔH/RT)_per_s": 18.2}}}, "species": [{"species": "ZnMe(OiPr)", "name": "isopropoxo(methyl)zinc", "formula": "C4H10OZn", "spin": "singlet", "starts_relaxed": {"by the learned potential": 32, "by DFT, until clearly higher": 2}, "in_PBE0-D3(BJ)": {"bonds_to_the_centre": [{"ligand": "Me", "count": 1, "distances_Å": {"Zn–C": 1.905}, "bond_order": 0.67, "relaxed_force_constant_N_per_m": 244, "ligand's_intrinsic_charge_e": -0.52}, {"ligand": "OiPr", "count": 1, "distances_Å": {"Zn–O": 1.77}, "bond_order": 0.41, "relaxed_force_constant_N_per_m": 332, "ligand's_intrinsic_charge_e": -0.75}], "angles_degrees": {"C–Zn–O": [175]}, "centre's_charge_e": {"intrinsic": 1.27, "Bader": 0.98}, "dipole_moment_D": 1.24, "highest_filled_level_eV": -7.17, "orbital_gap_eV": 6.71, "zero_point_energy_kJ_per_mol": 349.6, "entropy_at_298_K_J_per_mol_K": 396, "strongest_harmonic_infrared_bands_[cm⁻¹,km/mol]": [[717, 60], [1015, 70], [1198, 143], [3023, 53], [3103, 88]], "atoms_Å": "Zn 0.000 0.000 0.000; C 0.802 -1.638 0.549; H 0.047 -2.326 0.934; H 1.538 -1.463 1.336; H 1.306 -2.121 -0.290; C 0.831 3.182 -0.580; C -0.372 2.518 -1.226; C -0.053 2.041 -2.633; O -0.873 1.478 -0.432; H 1.165 4.052 -1.150; H 1.669 2.477 -0.525; H 0.588 3.504 0.434; H -1.175 3.267 -1.297; H -0.923 1.554 -3.075; H 0.772 1.319 -2.609; H 0.249 2.869 -3.280"}}, {"species": "ZnMe", "name": "methylzinc", "formula": "CH3Zn", "spin": "doublet", "⟨S²⟩_in_ωB97M-V": 0.756, "starts_relaxed": {"by the learned potential": 16, "by DFT, until clearly higher": 3}, "in_PBE0-D3(BJ)": {"bonds_to_the_centre": [{"ligand": "Me", "count": 1, "distances_Å": {"Zn–C": 2.005}, "bond_order": 0.64, "relaxed_force_constant_N_per_m": 138, "ligand's_intrinsic_charge_e": -0.57}], "centre's_charge_e": {"intrinsic": 0.57, "Bader": 0.32}, "centre's_intrinsic_spin_population": 0.57, "dipole_moment_D": 0.25, "highest_filled_level_eV": -5.12, "orbital_gap_eV": 2.98, "zero_point_energy_kJ_per_mol": 89.6, "entropy_at_298_K_J_per_mol_K": 254, "strongest_harmonic_infrared_bands_[cm⁻¹,km/mol]": [[452, 9], [1099, 5], [1432, 8], [3048, 14], [3156, 14]], "atoms_Å": "Zn 0.000 0.000 0.000; C -0.576 1.167 -1.526; H -1.552 1.592 -1.293; H -0.636 0.559 -2.429; H 0.159 1.962 -1.656"}}, {"species": "OiPr", "name": "isopropoxyl radical", "formula": "C3H7O", "smiles": "CC(C)[O]", "spin": "doublet", "⟨S²⟩_in_ωB97M-V": 0.754}], "run_times": ["search over shapes, conformers and spins, with the learned potential OrbMol-v2, 3 runs (5 to 16 atoms): 14 to 84 s each on 4 vCPUs (AMD EPYC).", "PBE0-D3(BJ) relaxations and vibrations, in the DFT code (16 atoms): 144 s on 8 vCPUs (AMD EPYC).", "single points in four functionals, with PBE0's charges and bond orders, in the DFT code (16 atoms): 92 s on 8 vCPUs (AMD EPYC).", "PBE0-D3(BJ) relaxations and vibrations, in the DFT code, 2 runs (5 to 11 atoms): 35 to 45 s each on 4 vCPUs (AMD EPYC).", "single points in four functionals, with PBE0's charges and bond orders, in the DFT code, 2 runs (5 to 11 atoms): 32 to 49 s each on 4 vCPUs (AMD EPYC).", "CCSD(T) in a triple-zeta basis, and MP2 in a quadruple-zeta one, in the DFT code (16 atoms): 197 s on 16 vCPUs (AMD EPYC).", "CCSD(T) in a triple-zeta basis, and MP2 in a quadruple-zeta one, in the DFT code (5 atoms): 20 s on 4 vCPUs (AMD EPYC).", "CCSD(T) in a triple-zeta basis, and MP2 in a quadruple-zeta one, in the DFT code (11 atoms): 95 s on 8 vCPUs (AMD EPYC).", "PBE0-D3(BJ) single points of the two unrelaxed fragments, in the DFT code (11 atoms): 9 s on 4 vCPUs (AMD EPYC)."]}